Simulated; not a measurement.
{"formula": "YMg2Au2", "space_group": "P2_1/m", "property": "Bader charges", "method": {"name": "r²SCAN, with Bader's analysis of the density", "program": "our DFT code", "known_error": "In our tests on over 100 crystals, our DFT code's and VASP's mean charges of an element differed by 0.01 e in the median, and by about 0.3 e at most, in perchlorates, where our DFT code's match a calculation with all the electrons."}, "notes": ["Sites are numbered by element in the order of the structure's list, and are given only where an element's atoms differ by 0.05 e or more.", "A Bader charge is not an oxidation state: in a salt it's usually smaller, and in an alloy it also counts how the atoms share the space.", "Our own script averages the atoms' charges, and gives any maximum of the density on a bond between two like atoms of a non-metal or metalloid to those atoms.", "Electrons between the atoms, as in an electride, count as an atom's unless the density has a maximum there.", "The values leave out spin–orbit coupling."], "caution": "The crystal's structure or ground state is in some doubt; see the notes after the results.", "structure": {"cell": {"a": 5.138, "b": 4.822, "c": 9.118, "beta": 111.5}, "sites": [["Y", "2e", 0.1218, 0.25, 0.2921], ["Mg", "2e", 0.4097, 0.25, 1.0465], ["Mg", "2e", 0.3633, 0.25, 0.6753], ["Au", "2e", 0.8369, 0.25, 0.9273], ["Au", "2e", 0.7608, 0.25, 0.4853]], "relaxed_in": "r²SCAN", "starting_structure": "a calculated one from the Alexandria database"}, "values": {"mean_charges_e": {"Y": 1.72, "Mg": 1.46, "Au": -2.32}, "charges_of_unlike_sites_e": {"Mg1": 1.43, "Mg2": 1.5, "Au1": -2.52, "Au2": -2.12}, "mean_basin_volumes_Å3": {"Y": 16.4, "Mg": 7.5, "Au": 36.9}}, "ground_state": {"method": "r²SCAN", "program": "our DFT code", "energy_above_hull_meV_per_atom": 57, "magnetic_order": "none"}, "notes_on_the_results": {"notes": ["The remaining notes are on the crystal's structure and ground state.", "The crystal's relaxation moved far from the starting structure."]}, "run_times": {"this_property": ["Our DFT code, r²SCAN single point with Bader charges (10 atoms, 440 k-points): 23 s on 16 vCPUs (Intel Xeon)."]}}